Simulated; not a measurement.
{"formula": "Na3Sc3SnSe8", "space_group": "R-3m", "property": "Bader charges", "method": {"name": "r²SCAN+rVV10, with Bader's analysis of the density", "program": "our DFT code", "known_error": "In our tests on over 100 crystals, our DFT code's and VASP's mean charges of an element differed by 0.01 e in the median, and by about 0.3 e at most, in perchlorates, where our DFT code's match a calculation with all the electrons."}, "notes": ["Sites are numbered by element in the order of the structure's list, and are given only where an element's atoms differ by 0.05 e or more.", "A Bader charge is not an oxidation state: in a salt it's usually smaller, and in an alloy it also counts how the atoms share the space.", "Our own script averages the atoms' charges, and gives any maximum of the density on a bond between two like atoms of a non-metal or metalloid to those atoms.", "The values leave out spin–orbit coupling.", "The remaining notes are on the crystal's structure and ground state.", "The ground state's two gaps alone don't show whether spin–orbit coupling has inverted the bands.", "With spin–orbit coupling a gap in r²SCAN+rVV10 is usually too narrow, unless the bands are inverted, so it needn't be nearer the real one than the gap without."], "caution": "The crystal's structure or ground state is in some doubt; see the notes after the results.", "values": {"mean_charges_e": {"Na": 0.86, "Sc": 1.82, "Sn": 1.39, "Se": -1.18}, "charges_of_unlike_sites_e": {"Se1": -1.33, "Se2": -1.13}, "mean_basin_volumes_Å3": {"Na": 9.3, "Sc": 10.7, "Sn": 16.7, "Se": 35.5}}, "structure": {"cell": {"a": 7.78, "c": 20.686}, "sites": [["Na", "9d", 0.5, 0, 0.5], ["Sc", "9e", 0.5, 0, 0], ["Sn", "3a", 0, 0, 0], ["Se", "6c", 0, 0, 0.2601], ["Se", "18h", 0.1664, 0.8336, 0.5925]], "relaxed_in": "r²SCAN+rVV10", "starting_structure": "a calculated one from the Alexandria database"}, "ground_state": {"method": "r²SCAN+rVV10", "program": "our DFT code", "energy_above_hull_meV_per_atom": 18, "magnetic_order": "none"}, "notes_on_the_results": {"notes": ["The remaining notes are on the crystal's structure and ground state.", "In r²SCAN+rVV10, a gap as narrow as this crystal's is often half the real one, or less."]}, "run_times": {"this_property": ["Our DFT code, r²SCAN+rVV10 single point with Bader charges (15 atoms, 5×5×5 k-mesh): 48 s on 4 vCPUs (Intel Xeon)."]}}